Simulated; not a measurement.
{"formula": "Ca3Ga3TaSi2O14", "space_group": "P321", "property": "piezoelectric response", "method": {"name": "r²SCAN, from the Berry phases and stresses of strained cells, the Born charges and the vibrations at Γ, at 0 K", "program": "dft", "known_error": "In our tests of r²SCAN on three crystals like wurtzite, d₃₃ was 2 to 20% from the measured one, and a soft crystal's coefficients, or those whose electrons' and atoms' parts largely cancel, can be much further off."}, "notes": ["The coefficients are the independent ones of one domain, in Voigt's notation, with x along a and y in the plane of a and b. e is for a held strain, and d for a free crystal.", "The values leave out spin–orbit coupling.", "The remaining notes are on the crystal's structure and ground state.", "In a wide-gap oxide of Ti, V, Nb, Ta, Mo or W, the gap in r²SCAN is typically 0 to 15% below the measured edge of absorption, by our tests."], "values": {"largest_longitudinal_e_C_per_m2": 0.21, "largest_longitudinal_d_pC_per_N": 2.7, "largest_shear_d_pC_per_N": 38.2, "size_of_hydrostatic_d_pC_per_N": 0.0, "largest_longitudinal_g_mV_m_per_N": 12.0, "largest_thickness_coupling_k2_percent": 0.1, "largest_shear_thickness_coupling_k2_percent": 6.0, "largest_clamped_film_e31f_C_per_m2": 1.41, "largest_harvesting_figure_GPa": 10.9, "e_C_per_m2": {"e11": -0.21, "e14": -1.2}, "d_pC_per_N": {"d11": -2.7, "d14": -38.0}, "elastic_constants_GPa": {"C11": 160, "C12": 77.6, "C13": 80.3, "C33": 229, "C44": 31.6, "C14": -0.6}}, "measured": ["Measured: C11 156.3 GPa (impedance and pulse-echo).", "Measured: C12 74.6 GPa (296 K, at constant electric field).", "Measured: C12 83.15 GPa (4.2 K, ultrasonic pulse-echo).", "Measured: C12 75.2 GPa (impedance and pulse-echo).", "Measured: C13 85.5 GPa (impedance and pulse-echo).", "Measured: C13 70.6 GPa (4.2 K, ultrasonic pulse-echo).", "Measured: C33 225.1 GPa (impedance and pulse-echo).", "Measured: C33 227.3 GPa (296 K, at constant electric field).", "Measured: C33 218.3 GPa (4.2 K, ultrasonic pulse-echo).", "Measured: C44 41.5 GPa (impedance and pulse-echo).", "Measured: C44 41.7 GPa (296 K, at constant electric field).", "Measured: piezoelectric coefficient d14 4.8 pC/N (langasite type, single crystal, 290 K).", "Measured: piezoelectric coefficient e14 0.196 C/m² (langasite type, single crystal, 290 K)."], "structure": {"cell": {"a": 8.105, "c": 4.978}, "sites": [["Ca", "3e", 0.4235, 0, 0], ["Ga", "3f", 0.7448, 0, 0.5], ["Ta", "1a", 0, 0, 0], ["Si", "2d", "1/3", "2/3", 0.5511], ["O", "2d", "1/3", "2/3", 0.2304], ["O", "6g", 0.0846, 0.2252, 0.2361], ["O", "6g", 0.1554, 0.679, 0.6903]], "relaxed_in": "r²SCAN", "starting_structure": "a measured one from the Crystallography Open Database"}, "ground_state": {"method": "r²SCAN", "program": "dft", "energy_above_hull_meV_per_atom": 4, "magnetic_order": "none"}, "notes_on_the_results": {"notes": ["The longitudinal e is largest in size along a, at −0.21 C/m². Of that, +0.08 comes from the electrons with the atoms held, and −0.29 from the atoms' shifts.", "A plate's most nearly longitudinal thickness vibration has a coupling k² of up to 0.1%, with the plate's normal along a. Along it, the static permittivity with the cell held is 20.4, and the stiffness against stretching is 160 GPa. A shear thickness vibration's k² is up to 6.0%, with the normal along (x, y, z) = (0.00, 0.78, 0.63). Its motion is along (x, y, z) = (1.00, 0.00, 0.00), with an e of 0.71 C/m² in size and a stiffness at zero field of 36.9 GPa. The static permittivity along that normal is 24.3.", "In a film that its substrate holds in the plane, the transverse coefficient e₃₁,f, which is the charge on its faces for a stretch in the plane, is up to 1.41 C/m² in size, with the film's normal along a. With that normal, e₃₁,f is +1.41 C/m² for a stretch along (x, y, z) = (0.00, 0.74, −0.68), against −1.00 for one across that. Of the +1.41, −0.02 comes from the electrons with the atoms held, and +1.43 from the atoms' shifts, to which the vibration at 71 cm⁻¹ (75% Ca and 17% O, by kinetic energy) gives +1.49. The harvesting figure e₃₁,f²/ε is up to 10.9 GPa, with the normal along a, where the film's relative permittivity is 20.4.", "In size, the largest longitudinal d is 2.7 pC/N, along a. The largest voltage coefficient g of a plate with electrodes on its faces, which is d over the free crystal's permittivity, both along its normal, is 12.0 mV m/N, along a. The largest shear coefficient of any cut is 38.2 pC/N in size, with the field along (x, y, z) = (0.00, −1.00, 0.07), and the shear in the plane normal to the field. The crystal isn't polar, so an equal pressure on all sides gives no polarisation."]}, "run_times": {"this_property": ["r²SCAN DFPT Γ-point phonons, permittivity and Born charges with their ground state (23 atoms, 36 k-points, 36-point k-mesh for the density and further k-points of its own for the field's response): 78 s on 16 vCPUs (Intel Xeon).", "r²SCAN single point with Berry-phase polarisation, 5 runs (23 atoms, 45 k-points): 33 to 67 s each on 4 vCPUs (AMD EPYC), summing to 4.8 min.", "Together these used 40 vCPU-minutes."]}}